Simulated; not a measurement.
{"formula": "RbLaSi(CN2)4", "space_group": "I-4", "property": "band gap", "method": {"name": "HSE06, without phonons or spin–orbit coupling, but for the values that name the coupling", "program": "dft"}, "notes": ["HSE06's band edges were sought on its k-mesh, at points where the ground state's bands lie at or near their edges, and where its own levels pointed to a narrower gap. So a place that symmetry doesn't fix is usually taken from those bands, and is only rough.", "Coordinates of k are in the reciprocal axes of the conventional cell."], "structure": {"cell": {"a": 8.516, "c": 6.865}, "sites": [["Rb", "2a", 0, 0, 0], ["La", "2c", 0, 0.5, 0.25], ["Si", "2d", 0, 0.5, 0.75], ["C", "8g", 0.1896, 0.2759, 0.632], ["N", "8g", 0.0956, 0.6222, 0.9089], ["N", "8g", 0.1566, 0.7446, 0.3338]], "relaxed_in": "r²SCAN", "starting_structure": "a calculated one from the Materials Project"}, "values": {"band_gap_eV": 5.63, "gap_type": "indirect", "valence_top_at": "near k = (0, 0, 0.22)", "conduction_bottom_at": "zone-boundary point k = (0.5, 0, 0.5)", "least_direct_gap_eV": 5.69, "least_direct_gap_at": "zone-boundary point k = (0.5, 0, 0.5)", "band_gap_with_spin_orbit_eV": 5.6}, "ground_state": {"method": "r²SCAN", "program": "dft", "energy_above_hull_meV_per_atom": 23, "band_gap_eV": 4.66, "magnetic_order": "none"}, "notes_on_the_results": {"notes": ["The gap with spin–orbit coupling is HSE06's, less the 0.03 eV that the coupling takes from the gap in r²SCAN on this structure."], "on_the_method": {"known_error": "In our tests on crystals other than halides to which it gave 4 to 6 eV, HSE06 missed 14 measured band gaps by 0.4 eV on average, nearly always too narrow, and 28 edges of absorption by as much, either way."}}, "run_times": {"this_property": ["HSE06 single point with band energies (15 atoms, 3×3×3 k-mesh, bands at 6 k-points): 25 s on 16 vCPUs (AMD EPYC).", "r²SCAN+SOC single point with band energies (15 atoms, 45 k-points, with a search for the band edges over many further k-points): 40 s on 16 vCPUs (AMD EPYC).", "Together these used 17 vCPU-minutes.", "Of these, the runs added for a study of the band edges with spin–orbit coupling (methods run: r²SCAN+SOC) used 11 vCPU-minutes.", "A calculation may also rest on runs that weren't added for it."]}}